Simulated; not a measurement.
{"reaction": "[TaO(OH)₃(H₂O)₂] + C₃H₇NO₂ ⇌ [TaO(C₃H₇NO₂)(OH)₃(H₂O)] + H₂O", "what": "Exchange of hydroxide, oxide or water for C₃H₇NO₂, to give Ta(V) with 1 × L-alaninate, at a net charge of 0", "ligand": {"name": "L-alaninate", "as_a_neutral_molecule": "C₃H₇NO₂", "SMILES_without_its_movable_protons,_and_with_its_donors_numbered": "[NH2:1][C@@H](C)C([O-:2])=[O:3]"}, "about": "An equilibrium in water at 25 °C and infinite dilution, of the sort that decides what wet etches, cleans and polishes dissolve and keep in solution. A complex here has one central atom, and is given in its lowest form found, with whatever number of bound waters that has. Ions and ligands are crossed to fill series, so many of these species would really precipitate, polymerise or react further, or form too slowly to be seen, and none of that is considered.", "series": ["Exchange of hydroxide, oxide or water for C₃H₇NO₂, to give M(V) with 1 × L-alaninate, at a net charge of 0", "Exchange of hydroxide, oxide or water for L, with a charge of 0, to give Ta(V) with 1 × L, at a net charge of 0", "Exchange of hydroxide, oxide or water for C₃H₇NO₂, to give Ta(V) with n × L-alaninate, at a net charge of 0", "Exchange of hydroxide, oxide or water for C₃H₇NO₂, to give Ta(V) with 1 × L-alaninate, at a net charge of q"], "method": {"solvent": "There are two models of the water, both inside a continuum. The fuller one gives each solute 12 explicit outer waters, beyond any that are bound to its centre. The other has no outer waters. The continuum has no hydrogen bonds, and hydrates small or highly charged ions too weakly, so without outer waters a reaction that neutralises charge is often too favourable by many powers of ten.", "structures": "The learned potential OrbMol-v2, with a cheap continuum and corrections from DFT, searched the number of bound waters, the donors, the protons' places, the shape and the conformation. The lowest forms were then relaxed in B3LYP-D4 by PySCF, in C-PCM water with SMD's radii, with def2-SVP on H to F, def2-TZVP on heavier atoms (less the main groups' f functions), and diffuse functions on N, chalcogens and halogens. They were ranked by their free energy in ωB97M-V, the main method, less 8 kJ/mol for each bound water, which is our estimate of its gain from outer waters. The lowest was given outer waters, as were any close second and any likely form with one or two more bound waters, which may last only among outer ones. The lowest of those was then taken, by that method and the potential's vibrations, or by DFT's own where those were in doubt. It's used in every method. The model with no outer waters uses the form from which that cluster was begun, which needn't be its own lowest. Except under its clusters, a species is described below as it is with no outer waters.", "outer_waters": "The learned potential searched about 250 arrangements of the outer waters on that form, and B3LYP-D4 relaxed the whole of the likeliest cluster in which the solute keeps its protons and ligands. Its vibrations are from one-sided differences of DFT's forces, less the potential's estimate of their anharmonic error. A solute X has the chemical potential of X(H₂O)₁₂, less that of (H₂O)₁₂ at a twelfth of the liquid's concentration. One minimum so stands for the liquid's many arrangements. Bound waters may come off as it relaxes, which leaves more than 12 outer ones, and those further ones are subtracted at water's own chemical potential. The solute's conformation isn't searched again among the waters, so it may keep an inner hydrogen bond that they would really open. A free ligand, or an ion with only water's ligands, usually has the mean of two or three independent searches. Any CCSD(T) value with outer waters is ωB97M-V's, plus what CCSD(T) changes in the reaction without them, in which each proton is for this counted as H₃O⁺ less H₂O. There is none if a species has another form among the waters.", "free_energies": "All methods share the terms for nuclear motion: a rigid rotor with B3LYP-D4's unscaled harmonic vibrations, from differences of its forces, with Grimme's free-rotor entropy for modes under about 100 cm⁻¹. Small imaginary wavenumbers, which waters' nearly free turns often give, count as real. The terms include the spin's multiplicity and the symmetry number, which for a complex and its clusters is that of its donors on the nearest ideal polyhedron, halved if it's chiral and its ligand isn't. A linear complex has the whole molecule's, if that is larger. Other forms, conformers and orbital degeneracy aren't counted. Solutes are at 1 mol/L, and water is the pure liquid.", "stand_ins": "So it searched again, with a closed-shell element standing in for the centre, for the outer waters of [TaO(OH)₃(H₂O)₂], and for the outer waters of [TaO(C₃H₇NO₂)(OH)₃(H₂O)]. DFT relaxed both results with the real element, and the second was taken if it was clearly lower or a new form.", "energies": "Final energies are single points by PySCF, in the def2-TZVPD basis with density fitting, in SMD's continuum of water at 25 °C, with SMD18's radii for Br and I and at least 2 Å for each metal. Elements past Kr have def2's scalar-relativistic core potentials, and there is no other relativity, no spin–orbit coupling and no counterpoise correction. The second continuum is C-PCM, with 1.2 times the van der Waals radii (1.32 Å for H, and at least 2.4 Å for metals) and no surface tensions. The values in a vacuum are on the same structures. There most ions with two or more negative charges don't bind their last electrons, which only the basis holds in. CCSD(T) is a composite estimate of its basis limit in a vacuum, with ωB97M-V's solvation energy added: Hartree–Fock in quadruple zeta, MP2's correlation extrapolated from triple and quadruple zeta (both by PySCF), and Psi4's DLPNO-CCSD(T) less its local MP2 in triple zeta, with its normal cut-offs, but for a tight one on pairs and looser ones on triples. The bases are jun-cc-pV(n+d)Z for H, B to F and Al to Cl, cc-pwCVnZ for the d block, and aug-cc-pwCVnZ less its highest diffuse shell for the heavier p block, with core potentials from Cu on. The d block's outer cores and the heavier p block's d shells are correlated, and other cores are frozen. On 14 small reactions of ours, the local approximation was 0.014 eV (0.6% of their mean size) from canonical CCSD(T) on average, and at most 0.04 eV (3%), and bound every complex a little too weakly. The local approximation can err more for a metal's oxo ions than for other species. On seven such reactions it was within 0.04 eV of canonical CCSD(T) for four, and off by 1.0, 2.2 and 2.3 powers of ten for the rest, the last being for HMnO₄'s pKa with no outer waters, which it puts at −2.0 against the canonical −4.3 (about 50% off).", "water": "With outer waters, a water molecule's chemical potential is the step from (H₂O)₁₂ to (H₂O)₁₃, by the means of about 16 searches of each. Without them, it's that of one molecule in the continuum, at 55.34 mol/L.", "properties": "Charges, spins and Wiberg's bond orders are of ωB97M-V's orbitals in SMD, in intrinsic atomic orbitals that are built on the free atoms' Hartree–Fock orbitals. The frontier levels are that calculation's too, where the lowest empty one is often a diffuse state, and the dipole is about the centre of mass.", "tests": "Of 464 species that were searched again with twice the starts, 13 came out over 14 kJ/mol lower with outer waters, which is 2.5 powers of ten in a constant, and 13 as much higher. The largest fall was 25 kJ/mol. Of 925 searches of outer waters on ions that had several, 1 ended over 25 kJ/mol above their middle one, or the lower of two. Such a stray is left out, but wouldn't be noticed in a complex with a ligand, which nearly always has only one. In 189 reactions with no outer waters, ωB97M-V/def2-QZVPPD was 2.9 kJ/mol from the main method on average (4.2% of their free energies' mean size). In 189 reactions with no outer waters, ωB97M-V by Psi4 was 0.9 kJ/mol from the main method on average (1.3% of their free energies' mean size).", "runs": "The runs below include those on rival forms, whose warnings needn't apply to the forms that are used."}, "results": [{"model": "with 12 outer waters", "equation": "[TaO(OH)₃(H₂O)₂] + C₃H₇NO₂ ⇌ [TaO(C₃H₇NO₂)(OH)₃(H₂O)] + H₂O", "known_error": "We found too few measured constants of this sort to check it. As a rough guide, this is the check of our binding constants. Against 553 binding constants that were measured, or follow from measured constants, ωB97M-V's values with 12 outer waters were 2.5 powers of ten off on average (50% of their mean size), with a mean error of +1.8.", "scatter": "Independent searches of one solute's outer waters scatter by about 6 kJ/mol, which here is a standard deviation of about 1.4 in the value.", "log₁₀ K of exchange": {"ωB97M-V": 0.6, "PBE0-D3(BJ)": 1.0, "r²SCAN-D4": 1.1, "CCSD(T)": 0.2}, "agreement": "The 4 methods agree in sign, and span 0.9. They share the structures and the model of the water, whose errors aren't in that spread."}, {"model": "with no outer waters", "equation": "[TaO(OH)₃(H₂O)₂] + C₃H₇NO₂ ⇌ [TaO(C₃H₇NO₂)(OH)₃(H₂O)] + H₂O", "known_error": "We found too few measured constants of this sort to check it. As a rough guide, this is the check of our binding constants. Against 553 binding constants that were measured, or follow from measured constants, ωB97M-V's values with no outer waters were 9.3 powers of ten off on average (185% of their mean size), with a mean error of +9.3.", "log₁₀ K of exchange": {"ωB97M-V": 3.9, "PBE0-D3(BJ)": 4.1, "r²SCAN-D4": 4.1, "LC-ωPBE-D3(BJ)": 4.1, "CCSD(T)": 3.4}, "agreement": "The 5 methods agree in sign, and span 0.7, or 18% of ωB97M-V's value. They share the structures and the model of the water, whose errors aren't in that spread.", "in_another_continuum": {"ωB97M-V in C-PCM": 6.4}}], "free_energy's_parts_kJ_per_mol": {"ωB97M-V energy in a vacuum": -100.8, "ωB97M-V SMD solvation": 54.6, "B3LYP-D4 nuclear motion, with spin and symmetry": 23.9, "total with no outer waters": -22.3, "ωB97M-V change to the model with outer waters": 18.7, "total with 12 outer waters": -3.6}, "species": [{"species": "[TaO(OH)₃(H₂O)₂]", "spin": "singlet", "coordination_number": 6, "shape": "distorted octahedral", "opposite_each_other": ["H₂O and O", "H₂O and OH", "OH and OH"], "bonds_to_the_centre": [{"donor": "O", "B3LYP-D4_lengths_Å": [1.771], "ωB97M-V_bond_orders": [1.7]}, {"donor": "OH", "B3LYP-D4_lengths_Å": [1.96, 1.98, 1.981], "ωB97M-V_bond_orders": [0.83, 0.78, 0.77]}, {"donor": "H₂O", "B3LYP-D4_lengths_Å": [2.268, 2.445], "ωB97M-V_bond_orders": [0.3, 0.19]}], "ωB97M-V_charges_e": {"Ta": 1.89, "OH, on average": -0.46, "H₂O, on average": 0.16, "O": -0.81}, "most_positive_proton": {"on": "O", "ωB97M-V_charge_e": 0.441, "B3LYP-D4_bond_length_Å": 0.971}, "ωB97M-V_levels_eV": {"highest filled": -10.552, "lowest empty": 0.612}, "ωB97M-V_dipole_D": 18.75, "ωB97M-V_SMD_solvation_energy_kJ_per_mol": -246.6, "CCSD_T1_diagnostic": 0.0189, "B3LYP-D4_zero_point_energy_kJ_per_mol": 237.2, "symmetry_number": 1, "searched": {"relaxations by the learned potential": 264, "constitutions ranked by DFT": 14, "forms that DFT began to relax": 7}, "other_forms": [{"form": "[Ta(OH)₅(H₂O)]", "spin": "singlet", "shape": "octahedral", "donors": {"OH": 5, "H₂O": 1}, "free_energy_above_it_with_no_outer_waters_kJ_per_mol": {"ωB97M-V": -6.3, "PBE0-D3(BJ)": -4.6, "r²SCAN-D4": -7.1, "LC-ωPBE-D3(BJ)": -8.1}}, {"form": "[Ta(OH)₅]", "spin": "singlet", "shape": "trigonal bipyramidal", "donors": {"OH": 5}, "free_energy_above_it_with_no_outer_waters_kJ_per_mol": {"ωB97M-V": 4.1, "PBE0-D3(BJ)": -0.4, "r²SCAN-D4": 3.8, "LC-ωPBE-D3(BJ)": -0.5}}], "forms_compared_with_outer_waters": {"about": "Each is from its own search, and as DFT left it. Their free energies are by ωB97M-V and the learned potential's vibrations, and are unsure by about 10 kJ/mol. ", "forms": [{"form": "[TaO(OH)₃(H₂O)₂]", "spin": "singlet", "shape": "octahedral", "donors": {"OH": 3, "H₂O": 2, "O": 1}, "free_energy_kJ_per_mol": 0}, {"form": "[Ta(OH)₅(H₂O)]", "spin": "singlet", "shape": "octahedral", "donors": {"OH": 5, "H₂O": 1}, "free_energy_kJ_per_mol": 1}]}, "its_clusters_with_outer_waters": [{"hydrogen_bonds_given_to_the_outer_waters": 6, "hydrogen_bonds_taken_from_them": 4, "ωB97M-V_charge_on_them_e": 0.1, "B3LYP-D4_bonds_to_the_centre_Å": {"O": [1.796], "OH": [1.96, 1.962, 2.007], "H₂O": [2.196, 2.381]}, "ωB97M-V_chemical_potential_less_that_with_no_outer_waters_kJ_per_mol": -24.8}, {"hydrogen_bonds_given_to_the_outer_waters": 7, "hydrogen_bonds_taken_from_them": 6, "ωB97M-V_charge_on_them_e": 0.1, "B3LYP-D4_bonds_to_the_centre_Å": {"O": [1.787], "OH": [1.928, 1.988, 2.009], "H₂O": [2.242, 2.423]}, "ωB97M-V_chemical_potential_less_that_with_no_outer_waters_kJ_per_mol": -14.5}]}, {"species": "C₃H₇NO₂", "spin": "singlet", "the_ligands'_movable_protons_are_on": {"amine N": 1}, "most_positive_proton": {"on": "N", "ωB97M-V_charge_e": 0.387, "B3LYP-D4_bond_length_Å": 1.028}, "ωB97M-V_most_negative_donor's_charge_e": -0.76, "ωB97M-V_levels_eV": {"highest filled": -9.935, "lowest empty": 1.035}, "ωB97M-V_dipole_D": 15.22, "ωB97M-V_SMD_solvation_energy_kJ_per_mol": -184.0, "CCSD_T1_diagnostic": 0.0149, "B3LYP-D4_zero_point_energy_kJ_per_mol": 286.6, "symmetry_number": 1, "searched": {"relaxations by the learned potential": 352, "constitutions ranked by DFT": 4, "forms that DFT began to relax": 12}, "its_clusters_with_outer_waters": [{"hydrogen_bonds_given_to_the_outer_waters": 2, "hydrogen_bonds_taken_from_them": 5, "ωB97M-V_charge_on_them_e": -0.18, "ωB97M-V_chemical_potential_less_that_with_no_outer_waters_kJ_per_mol": -11.4}, {"hydrogen_bonds_given_to_the_outer_waters": 2, "hydrogen_bonds_taken_from_them": 4, "ωB97M-V_charge_on_them_e": -0.12, "ωB97M-V_chemical_potential_less_that_with_no_outer_waters_kJ_per_mol": -6.8}, {"hydrogen_bonds_given_to_the_outer_waters": 3, "hydrogen_bonds_taken_from_them": 5, "ωB97M-V_charge_on_them_e": -0.12, "ωB97M-V_chemical_potential_less_that_with_no_outer_waters_kJ_per_mol": -10.7}]}, {"species": "[TaO(C₃H₇NO₂)(OH)₃(H₂O)]", "spin": "singlet", "coordination_number": 6, "shape": "distorted octahedral", "opposite_each_other": ["H₂O and O", "OH and OH", "OH and carboxyl O of C₃H₇NO₂"], "bonds_to_the_centre": [{"donor": "carboxyl O of C₃H₇NO₂", "B3LYP-D4_lengths_Å": [2.178], "ωB97M-V_bond_orders": [0.39]}, {"donor": "O", "B3LYP-D4_lengths_Å": [1.776], "ωB97M-V_bond_orders": [1.68]}, {"donor": "OH", "B3LYP-D4_lengths_Å": [1.973, 1.993, 1.995], "ωB97M-V_bond_orders": [0.8, 0.75, 0.75]}, {"donor": "H₂O", "B3LYP-D4_lengths_Å": [2.435], "ωB97M-V_bond_orders": [0.2]}], "ωB97M-V_charges_e": {"Ta": 1.87, "C₃H₇NO₂": 0.36, "O": -0.82, "OH, on average": -0.48, "H₂O": 0.05}, "the_ligands'_movable_protons_are_on": {"amine N": 1}, "most_positive_proton": {"on": "O", "ωB97M-V_charge_e": 0.42, "B3LYP-D4_bond_length_Å": 0.97}, "ωB97M-V_levels_eV": {"highest filled": -10.372, "lowest empty": 0.751}, "ωB97M-V_dipole_D": 29.98, "ωB97M-V_SMD_solvation_energy_kJ_per_mol": -345.2, "CCSD_T1_diagnostic": 0.0178, "B3LYP-D4_zero_point_energy_kJ_per_mol": 465.5, "symmetry_number": 1, "searched": {"relaxations by the learned potential": 220, "constitutions ranked by DFT": 32, "forms that DFT began to relax": 9}, "other_forms": [{"form": "[TaO(C₃H₆NO₂)(OH)₂(H₂O)]", "spin": "singlet", "shape": "octahedral", "donors": {"amine N of C₃H₆NO₂": 1, "carboxyl O of C₃H₆NO₂": 1, "O": 1, "OH": 2, "H₂O": 1}, "free_energy_above_it_with_no_outer_waters_kJ_per_mol": {"ωB97M-V": -15.2, "PBE0-D3(BJ)": -15.5, "r²SCAN-D4": -5.6, "LC-ωPBE-D3(BJ)": -18.6}}, {"form": "[TaO(C₃H₆NO₂)(OH)₂]", "spin": "singlet", "shape": "square pyramidal", "donors": {"amine N of C₃H₆NO₂": 1, "carboxyl O of C₃H₆NO₂": 1, "OH": 2, "O": 1}, "free_energy_above_it_with_no_outer_waters_kJ_per_mol": {"ωB97M-V": 1.9, "PBE0-D3(BJ)": -4.7, "r²SCAN-D4": 11.5, "LC-ωPBE-D3(BJ)": -4.7}}], "B3LYP-D4_harmonic_wavenumbers_cm⁻¹": "25 42 56 89 110 132 144 158 182 196 204 210 223 227 238 238 256 272 285 295 319 349 402 431 519 521 541 559 584 634 648 670 712 766 835 872 899 950 972 984 1113 1126 1202 1315 1368 1384 1433 1443 1477 1485 1572 1579 1594 1634 3046 3111 3136 3159 3247 3405 3487 3495 3799 3808 3825 3827", "B3LYP-D4_atoms_Å": "Ta 0.000 0.000 0.000; N 2.495 -1.978 -4.725; C 1.617 -0.925 -4.128; C 0.300 -0.840 -4.892; C 1.415 -1.226 -2.642; O 0.781 -0.324 -2.007; O 1.856 -2.288 -2.164; H 2.052 -2.907 -4.685; H 3.394 -2.050 -4.231; H 2.170 0.022 -4.210; H -0.308 -0.025 -4.479; H 0.491 -0.629 -5.955; H -0.263 -1.782 -4.806; O -0.846 1.523 -0.347; O -1.378 -1.303 -0.613; O 1.146 -2.112 0.395; O 1.837 0.711 0.313; O -0.454 -0.148 1.915; H 2.696 -1.768 -5.713; H -1.151 -2.235 -0.736; H 1.910 -2.048 0.989; H 1.514 -2.343 -0.501; H 2.605 0.124 0.290; H -0.153 -0.928 2.404", "forms_compared_with_outer_waters": {"about": "Each is from its own search, and as DFT left it. Their free energies are by ωB97M-V and the learned potential's vibrations, and are unsure by about 10 kJ/mol. ", "forms": [{"form": "[TaO(C₃H₇NO₂)(OH)₃(H₂O)]", "spin": "singlet", "shape": "octahedral", "donors": {"carboxyl O of C₃H₇NO₂": 1, "O": 1, "OH": 3, "H₂O": 1}, "the_ligands'_movable_protons_are_on": {"amine N": 1}, "free_energy_kJ_per_mol": 0}, {"form": "[TaO(C₃H₆NO₂)(OH)₂(H₂O)]", "spin": "singlet", "shape": "octahedral", "donors": {"amine N of C₃H₆NO₂": 1, "carboxyl O of C₃H₆NO₂": 1, "O": 1, "OH": 2, "H₂O": 1}, "free_energy_kJ_per_mol": 9}]}, "its_clusters_with_outer_waters": [{"hydrogen_bonds_given_to_the_outer_waters": 5, "hydrogen_bonds_taken_from_them": 5, "ωB97M-V_charge_on_them_e": -0.01, "B3LYP-D4_bonds_to_the_centre_Å": {"carboxyl O of C₃H₇NO₂": [2.161], "O": [1.791], "OH": [1.957, 1.976, 2.017], "H₂O": [2.411]}, "ωB97M-V_chemical_potential_less_that_with_no_outer_waters_kJ_per_mol": -19.6}], "the_first_cluster's_B3LYP-D4_atoms_Å": "Ta 0.000 0.000 0.000; N 2.837 -0.960 -4.656; C 1.494 -0.487 -4.221; C 0.407 -0.923 -5.200; C 1.225 -1.024 -2.813; O 0.500 -0.269 -2.085; O 1.681 -2.131 -2.480; H 2.896 -1.986 -4.638; H 3.574 -0.567 -3.997; H 1.548 0.608 -4.170; H -0.567 -0.543 -4.862; H 0.614 -0.513 -6.200; H 0.356 -2.021 -5.264; O -0.416 1.731 -0.202; O -1.721 -0.819 -0.523; O 0.698 -2.308 0.023; O 1.996 0.218 0.192; O -0.315 -0.250 1.915; H 3.047 -0.647 -5.612; H -1.867 -1.778 -0.480; H 1.350 -2.510 0.749; H 1.159 -2.440 -0.844; H 2.628 -0.472 -0.107; H -0.833 -1.035 2.237; O 2.312 -2.761 2.129; H 2.681 -1.867 2.315; H 3.108 -3.336 2.023; O 4.748 -4.050 1.958; H 5.168 -3.160 1.914; H 4.966 -4.472 1.112; O -1.650 -2.414 2.891; H -1.687 -2.994 2.099; H -0.895 -2.743 3.429; O 4.471 0.165 -2.778; H 4.441 -0.472 -2.027; H 3.956 0.938 -2.436; O 1.013 -0.091 4.326; H 0.933 -1.045 4.537; H 0.501 -0.012 3.485; O -1.621 -3.668 0.403; H -0.704 -3.352 0.217; H -1.632 -4.610 0.179; O 3.201 -0.111 2.636; H 2.532 -0.037 3.357; H 2.728 0.160 1.812; O 0.524 3.127 -2.341; H 0.117 2.630 -1.584; H 0.202 2.674 -3.135; O 3.021 2.141 -1.510; H 2.218 2.534 -1.921; H 2.651 1.510 -0.846; O 5.464 -1.383 1.815; H 4.749 -0.867 2.260; H 6.291 -0.902 1.968; O 4.108 -1.477 -0.582; H 4.694 -1.460 0.210; H 3.877 -2.408 -0.719; O 0.686 -2.931 4.302; H 0.894 -3.649 4.917; H 1.332 -3.010 3.555"}], "run_times": ["a search by a learned potential (OrbMol-v2, with a cheap continuum), with single points by B3LYP-D4 in C-PCM water in PySCF, 3 runs (3 to 14 atoms): 18 to 155 s each on 8 vCPUs (AMD EPYC, Intel Xeon).", "relaxation of the likeliest forms by B3LYP-D4 in C-PCM water, in PySCF, 2 runs (14 to 27 atoms): 387 to 759 s each on 8 vCPUs (AMD EPYC).", "a search by a learned potential (OrbMol-v2, with a cheap continuum), with single points and forces by B3LYP-D4 in C-PCM water in PySCF, 2 runs (13 to 20 atoms): 142 to 181 s each on 8 vCPUs (AMD EPYC).", "relaxation of the likeliest forms by B3LYP-D4 in C-PCM water, in PySCF, 4 runs (3 to 13 atoms): 17 to 257 s each on 4 vCPUs (AMD EPYC, Intel Xeon).", "vibrations by B3LYP-D4 in C-PCM water, in PySCF, 3 runs (3 to 13 atoms): 5 to 230 s each on 4 vCPUs (AMD EPYC, Intel Xeon).", "def2-TZVPD single points in PySCF, in four functionals in SMD water, and in ωB97M-V also in C-PCM and a vacuum, 12 runs (3 to 24 atoms): 11 to 1,140 s each on 4 vCPUs (AMD EPYC, Intel Xeon).", "vibrations by B3LYP-D4 in C-PCM water, in PySCF, 5 runs (14 to 24 atoms): 143 to 720 s each on 16 vCPUs (AMD EPYC).", "a search for forms with more bound waters by a learned potential (OrbMol-v2, with a cheap continuum), with single points by B3LYP-D4 in C-PCM water in PySCF, 2 runs (17 to 27 atoms): 41 to 68 s each on 8 vCPUs (AMD EPYC).", "a search of outer waters by a learned potential (OrbMol-v2, with a cheap continuum), 9 runs (49 to 60 atoms): 443 to 1,226 s each on 32 vCPUs (AMD EPYC, Intel Xeon).", "relaxation with outer waters by B3LYP-D4 in C-PCM water, in PySCF, 15 runs (49 to 60 atoms): 409 to 2,352 s each on 16 vCPUs (AMD EPYC, Intel Xeon).", "a search of outer waters by a learned potential (OrbMol-v2, with a cheap continuum), with a closed-shell stand-in for the centre, 6 runs (50 to 60 atoms): 758 to 2,288 s each on 32 vCPUs (AMD EPYC, Intel Xeon).", "def2-TZVPD single points in PySCF, in three functionals in SMD water, 7 runs (49 to 50 atoms): 658 to 1,145 s each on 16 vCPUs (AMD EPYC, Intel Xeon).", "vibrations with outer waters by B3LYP-D4 in C-PCM water, in PySCF, 10 runs (49 to 60 atoms): 1,331 to 2,690 s each on 32 vCPUs (AMD EPYC, Intel Xeon).", "a search by a learned potential (OrbMol-v2, with a cheap continuum), with single points and forces by B3LYP-D4 in C-PCM water in PySCF (27 atoms): 1,099 s on 16 vCPUs (AMD EPYC).", "def2-TZVPD single points in PySCF, in three functionals in SMD water, 2 runs (57 to 60 atoms): 888 to 929 s each on 32 vCPUs (AMD EPYC)."]}